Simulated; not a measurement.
{"formula": "HfAl8", "space_group": "I4/mmm", "property": "orbital make-up of the electronic states", "method": {"name": "r²SCAN, with Löwdin's projections of the states", "program": "our DFT code", "known_error": "In our tests on 61 crystals, our DFT code and VASP agreed within 0.05 eV on a centre and 1 point on a share nine times in ten, but another choice of orbitals often changes a share by 10 to 60% of itself, and typically moves a centre by 0.1 eV, or by 0.3 for an early metal's d and 0.7 for a metal's p."}, "notes": ["Our DFT code projects the states on free atoms' orbitals, made orthogonal by Löwdin's method, and our own script averages over energy, so counts and shares are approximate.", "A shell's centre is the mean energy of the middle 80% of its filled states, over all its element's atoms, and its marks are the means around their 10% and 90% points. Its count includes its share of the bonds, so a formally empty shell has one too.", "Energies are from the Fermi level, and states are counted down to −17 eV. A shell may have gaps between its marks, so its centre is a mean and needn't be a level. Weight in a distant band can pull a mark far out, and the centre too.", "Densities of states are of both spins, and are converged to about 5%, except beside narrow peaks and in dips. Those at the Fermi level are averaged over about 0.1 eV, so beside a steep edge they take in its tail.", "The rest of the states lies in shells that aren't named, such as most elements' outer s, or in no orbital, as between the atoms. Most metals' empty p shells aren't projected on, so their neighbours' counts and shares take in part of that weight.", "These states are calculated without spin–orbit coupling, which would split Hf 5d."], "values": {"filled_shells": {"Hf 5d": {"electrons_per_atom": 3.5, "centre_eV": -2.56, "lower_mark_eV": -5.9, "upper_mark_eV": -0.4}, "Al 3p": {"electrons_per_atom": 2.1, "centre_eV": -4.29, "lower_mark_eV": -8.7, "upper_mark_eV": -0.9}}, "states_at_the_fermi_level_per_eV_per_atom": 0.48, "mean_states_per_eV_per_atom_in_ranges_from_the_fermi_level": {"−1.5 to 0 eV": 0.39, "−0.3 to 0 eV": 0.46, "0 to 0.3 eV": 0.42, "0 to 1.5 eV": 0.49}, "shares_at_the_fermi_level_percent": {"Al 3p": 50, "Hf 5d": 22, "the rest": 28}, "states_at_the_fermi_level_per_eV_per_atom_of_its_element": {"Hf 5d": 0.97, "Al 3p": 0.27}}, "structure": {"cell": {"a": 8.626, "c": 4.007}, "sites": [["Hf", "2a", 0, 0, 0], ["Al", "8h", 0.3313, 0.3313, 0], ["Al", "8i", 0.3357, 0, 0]], "relaxed_in": "r²SCAN", "starting_structure": "a calculated one from the Alexandria database"}, "ground_state": {"method": "r²SCAN", "program": "our DFT code", "energy_above_hull_meV_per_atom": 102, "magnetic_order": "none"}, "notes_on_the_results": {"notes": ["Within 1.5 eV of the Fermi level the density of states, per eV and atom and averaged over about 0.1 eV, is highest (0.61) at +0.90 eV. Within 1.5 eV of the Fermi level it is lowest (0.31) at −1.05 eV."]}, "run_times": {"this_property": ["Our DFT code, r²SCAN single point with density of states (9 atoms, 10×10×10 k-mesh, 18×18×18 k-mesh for the density of states): 14 s on 16 vCPUs (AMD EPYC)."]}}